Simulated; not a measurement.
{"formula": "MgCr2Se4", "space_group": "Fd-3m", "property": "electronic permittivity and Born charges", "method": {"name": "HSE06 perturbation theory, with the ions held, on the structure from r²SCAN, in its magnetic order", "program": "dft", "known_error": "In our tests of HSE06 on 15 magnetic insulators, beside four in which it gave no value or didn't finish, the electronic permittivity was typically 6% from the measured one, and no crystal's mean error was much over 10%, except in two compounds of Eu, whose values were 20 and 51% too high."}, "notes": ["The indices and the reflectance, at normal incidence, hold well below the gap and above the vibrations, and the polarisability is by Clausius and Mossotti's relation.", "Tensors have x along a and y in the plane of a and b, and a Born tensor is that of the atom at its site's listed position, with a row for each direction of the field.", "The structure's stability wasn't tested in HSE06.", "The remaining notes are on the crystal's structure and ground state.", "r²SCAN can choose the wrong magnetic order, or give one to a crystal that really has none."], "caution": "Some of these results are doubtful; see the notes after them.", "values": {"electronic_permittivity": 7.82, "refractive_index": 2.8, "principal_refractive_indices": [2.797, 2.797, 2.797], "birefringence": 0.0, "reflectance_below_the_gap": 0.224, "electronic_polarisability_Å3_per_formula_unit": 25.5, "electronic_permittivity_tensor": [[7.82, 0, 0], [0, 7.82, 0], [0, 0, 7.82]], "born_charges_e": [{"site": "Mg", "mean": 2.2}, {"site": "Cr", "mean": 2.08, "tensor": [[2.08, 0.81, 0.81], [0.81, 2.08, 0.81], [0.81, 0.81, 2.08]]}, {"site": "Se", "mean": -1.59, "tensor": [[-1.59, 0.05, 0.05], [0.05, -1.59, 0.05], [0.05, 0.05, -1.59]]}]}, "structure": {"origin_choice": 2, "cell": {"a": 10.717}, "sites": [["Mg", "8a", 0.125, 0.125, 0.125], ["Cr", "16d", 0.5, 0.5, 0.5], ["Se", "32e", 0.2623, 0.2623, 0.2623]], "relaxed_in": "r²SCAN", "starting_structure": "a calculated one from the Materials Project"}, "ground_state": {"method": "r²SCAN", "program": "dft", "energy_above_hull_meV_per_atom": 0, "magnetic_order": "ferromagnetic"}, "notes_on_the_results": {"notes": ["Where the gap without exact exchange is narrow or closed, as it is here, HSE06's electronic permittivity can be far off.", "The remaining notes are on the crystal's structure and ground state.", "Without a U, the gap in r²SCAN of a compound with moments on an open d shell can be several times too narrow."]}, "run_times": {"this_property": ["HSE06 single point (14 atoms, 3×3×3 k-mesh, spin-polarised): 22 s on 16 vCPUs (AMD EPYC).", "HSE06 DFPT permittivity and Born charges with their ground state (14 atoms, 3×3×3 k-mesh, further k-points of its own for the field's response, spin-polarised): 4.7 min on 32 vCPUs (AMD EPYC).", "Together these used 2.6 vCPU-hours."]}}